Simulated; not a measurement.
{"formula": "CuZn2GeSe4", "space_group": "I-42m", "property": "Bader charges", "method": {"name": "r²SCAN, with Bader's analysis of the density", "program": "our DFT code", "known_error": "In our tests on over 100 crystals, our DFT code's and VASP's mean charges of an element differed by 0.01 e in the median, and by about 0.3 e at most, in perchlorates, where our DFT code's match a calculation with all the electrons."}, "notes": ["A Bader charge is not an oxidation state: in a salt it's usually smaller, and in an alloy it also counts how the atoms share the space.", "Our own script averages the atoms' charges, and gives any maximum of the density on a bond between two like atoms of a non-metal or metalloid to those atoms.", "Electrons between the atoms, as in an electride, count as an atom's unless the density has a maximum there."], "structure": {"cell": {"a": 5.717, "c": 11.38}, "sites": [["Cu", "2a", 0, 0, 0], ["Zn", "4d", 0, 0.5, 0.25], ["Ge", "2b", 0, 0, 0.5], ["Se", "8i", 0.2365, 0.2365, 0.1264]], "relaxed_in": "r²SCAN", "starting_structure": "a calculated one from the Alexandria database"}, "values": {"mean_charges_e": {"Cu": 0.43, "Zn": 0.82, "Ge": 0.79, "Se": -0.71}, "mean_basin_volumes_Å3": {"Cu": 15.3, "Zn": 14.9, "Ge": 20.1, "Se": 30.2}}, "ground_state": {"method": "r²SCAN", "program": "our DFT code", "energy_above_hull_meV_per_atom": 98, "magnetic_order": "none"}, "run_times": {"this_property": ["Our DFT code, r²SCAN single point with Bader charges (8 atoms, 432 k-points): 36 s on 4 vCPUs (AMD EPYC)."]}}